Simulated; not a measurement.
{"formula": "Sr6YRh(BO3)6", "space_group": "R-3", "property": "Seebeck coefficient against doping and temperature", "of": {"carriers": "electrons"}, "method": {"name": "Boltzmann equation at a constant relaxation time, on r²SCAN's bands with spin–orbit coupling", "program": "The DFT code and BoltzTraP2 26.3.1", "known_error": "In our only tests with gaps over 1 eV in r²SCAN, on three oxides and TiCoSb, whose gaps reach 2.2 eV, it fell short of all 14 measured coefficients, typically by a third."}, "notes": ["BoltzTraP2 interpolated the bands from 19 k-points that symmetry leaves distinct, and misses further points near the edges by about 1 meV.", "Each mass is that of one parabolic band with as many electrons and the same conductivity or Seebeck coefficient.", "The values without an axis are for grains of all orientations side by side.", "While one sign of carrier conducts, the coefficient depends on how the relaxation time changes with energy, and not on its length. The second set of values has scattering in proportion to the density of states, which in doped crystals missed measurements by more, nearly always falling short, and sometimes had the wrong sign.", "The highest power factor is sought among the dopings of 10¹⁷ to 10²¹ per cm³ that give the coefficient the carriers' own sign, and leave the Fermi level within 0.5 eV of the gap.", "Doping only moves the Fermi level in the static crystal's bands, which is crude at 10²¹ per cm³. Phonon drag and polarons are left out, and whether the crystal can be so doped or so heated isn't calculated.", "The remaining notes are on the crystal's structure and ground state.", "In our tests on compounds of Rh, Ir, Pd, Pt or Au with oxygen or a halogen, the gap in r²SCAN was typically 30 to 50% narrower than HSE06's, which may itself be too wide."], "caution": "Some of these results are doubtful; see the notes after them.", "structure": {"cell": {"a": 12.231, "c": 9.116}, "sites": [["Sr", "18f", 0.0427, 0.4708, 0.3034], ["Y", "3a", 0, 0, 0], ["Rh", "3b", 0, 0, 0.5], ["B", "18f", 0.0562, 0.1928, 0.2408], ["O", "18f", 0.0071, 0.2631, 0.1873], ["O", "18f", 0.0322, 0.8726, 0.1534], ["O", "18f", 0.0419, 0.1631, 0.3895]], "relaxed_in": "r²SCAN", "starting_structure": "a calculated one from the Materials Cloud three-dimensional crystals database, as copied in the data set Massive Atomic Diversity"}, "values": {"net_doping_per_cm3": [1e+18, 1e+19, 1e+20, 1e+21], "seebeck_coefficient_microvolt_per_K": {"300 K": [-756, -558, -360, -164], "600 K": [-784, -586, -386, -182], "900 K": [-790, -591, -392, -186]}, "seebeck_coefficient_with_scattering_by_density_of_states_microvolt_per_K": {"300 K": [-688, -490, -296, -130], "600 K": [-763, -564, -366, -168], "900 K": [-780, -581, -382, -179]}, "seebeck_coefficient_by_axis_microvolt_per_K": {"a": {"300 K": [-761, -562, -364, -166], "600 K": [-786, -587, -388, -183], "900 K": [-791, -592, -393, -187]}, "c": {"300 K": [-739, -541, -344, -153], "600 K": [-777, -579, -380, -176], "900 K": [-786, -587, -388, -183]}}, "conductivity_over_relaxation_time_1e18_per_ohm_m_s": {"300 K": [0.0027, 0.027, 0.26, 2.4], "600 K": [0.0017, 0.017, 0.17, 1.5], "900 K": [0.0012, 0.012, 0.12, 1.1]}, "conductivity_over_relaxation_time_by_axis_1e18_per_ohm_m_s": {"a": {"300 K": [0.0032, 0.032, 0.31, 2.9], "600 K": [0.002, 0.02, 0.2, 1.8], "900 K": [0.0014, 0.014, 0.14, 1.3]}, "c": {"300 K": [0.0017, 0.017, 0.17, 1.4], "600 K": [0.00096, 0.0096, 0.095, 0.85], "900 K": [0.00066, 0.0066, 0.066, 0.59]}}, "fermi_level_above_the_conduction_band_bottom_eV": {"300 K": [-0.17, -0.11, -0.05, 0.02], "600 K": [-0.39, -0.27, -0.15, -0.02], "900 K": [-0.62, -0.44, -0.27, -0.08]}, "conductivity_mass_in_electron_masses": {"300 K": [11, 11, 11, 12], "600 K": [17, 17, 17, 19], "900 K": [24, 24, 24, 27]}, "seebeck_mass_in_electron_masses": {"300 K": [7.7, 7.6, 7.6, 6.9], "600 K": [4.7, 4.7, 4.7, 4.1], "900 K": [3.3, 3.3, 3.3, 2.8]}, "highest_power_factor_over_relaxation_time_1e10_W_per_m_K2_s": {"300 K": 6.5, "600 K": 5.0, "900 K": 3.7}, "doping_at_that_power_factor_per_cm3": {"300 K": 8e+20, "600 K": 8e+20, "900 K": 8e+20}, "seebeck_coefficient_at_that_power_factor_microvolt_per_K": {"300 K": -187, "600 K": -200, "900 K": -204}, "gap_of_these_bands_eV": 2.73}, "ground_state": {"method": "r²SCAN", "program": "dft", "energy_above_hull_meV_per_atom": 0, "magnetic_order": "none"}, "notes_on_the_results": {"notes": ["The electrons are so heavy that they may hop rather than move in bands, which the calculation assumes.", "The bands have a gap of 2.73 eV, against a gap of 2.80 eV without spin–orbit coupling.", "Within 0.3 eV of their bottom, the conduction bands have minima at Γ (one valley) and at Γ (one valley, 0.03 eV higher)."]}, "run_times": {"this_property": ["r²SCAN+SOC single point with band energies, 2 runs (32 atoms, 3×3×3 k-mesh): 25 s (bands at 19 k-points) and 26 s (bands at 24 k-points) on 16 vCPUs (AMD EPYC).", "BoltzTraP2, band interpolation and Boltzmann transport (32 atoms, 8 bands, 19 irreducible k-points): 3 s on 4 vCPUs (AMD EPYC).", "BoltzTraP2, band interpolation and search for valleys (32 atoms, 8 bands, 19 irreducible k-points): 2 s on 4 vCPUs (AMD EPYC).", "Together these used 14 vCPU-minutes."]}}